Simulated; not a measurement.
{"formula": "MgMn3Te4", "space_group": "P-4m2", "property": "band gap and magnetic moments under pressure", "method": {"name": "r²SCAN+rVV10, from cells of slightly less and more volume with the shape and atoms relaxed, at 0 K", "program": "dft", "known_error": "In our tests of r²SCAN on nine mostly stiff crystals without moments, the gap's dE/d ln V was on average 1.0 eV from the measured one and its dE/dP 7 meV per GPa, though a soft crystal's error per GPa can be many times that, and those tests say nothing of a magnet's slopes."}, "notes": ["The slopes leave out spin–orbit coupling, which can change them.", "The remaining notes are on the crystal's structure and ground state.", "Without a U, the gap in r²SCAN+rVV10 of a compound with moments on an open d shell can be several times too narrow.", "With spin–orbit coupling a gap in r²SCAN+rVV10 is usually too narrow, so it needn't be nearer the real one than the gap without.", "r²SCAN+rVV10 can choose the wrong magnetic order, or give one to a crystal that really has none."], "structure": {"cell": {"a": 4.462, "c": 12.656}, "sites": [["Mg", "1a", 0, 0, 0], ["Mn", "1d", 0, 0, 0.5], ["Mn", "2f", 0.5, 0.5, 0.2537], ["Te", "2g", 0, 0.5, 0.1307], ["Te", "2g", 0, 0.5, 0.6231]], "relaxed_in": "r²SCAN+rVV10", "starting_structure": "a calculated one from the Alexandria database"}, "values": {"gap_slope_with_pressure_meV_per_GPa": -61.3, "gap_slope_with_log_volume_eV": 2.54, "least_direct_gap_slope_with_log_volume_eV": 2.0, "log_moment_slope_with_log_volume": 0.2, "hydrostatic_bulk_modulus_GPa": 41.4}, "ground_state": {"method": "r²SCAN+rVV10", "program": "dft", "energy_above_hull_meV_per_atom": 25, "band_gap_eV": 2.13, "band_gap_with_spin_orbit_eV": 1.98, "magnetic_order": "antiferromagnetic"}, "notes_on_the_results": {"notes": ["With 2% less and more volume (steps of 0.02 in ln V), and the shape and atoms relaxed, in the same magnetic order, the pressure changes by +0.86 and −0.79 GPa, which is a bulk modulus of 41.4 GPa. Each 1% of volume changes a by 0.34% and c by 0.31%.", "The r²SCAN+rVV10 gap changes by −53 meV when squeezed and by +48 meV when stretched, so dE/d ln V is 2.54 eV and dE/dP is −61.3 meV per GPa.", "The least direct gap changes by −41 meV when squeezed and by +39 meV when stretched, so its dE/d ln V is 2.00 eV and its dE/dP is −48.4 meV per GPa.", "The integral of the spin density's size, which is 1.78 μB per atom, changes by −0.41% when squeezed and by +0.39% when stretched, so d ln m/d ln V is 0.20."]}, "run_times": {"this_property": ["r²SCAN+rVV10 relaxation in a fixed cell, 5 runs (16 atoms, 72 k-points, spin-polarised): from 21 s (1 step) to 32 s (3 steps) on 16 vCPUs (AMD EPYC), summing to 2.1 min.", "r²SCAN+rVV10 single point with band energies, 3 runs (16 atoms, 72 k-points, bands at 52 k-points, spin-polarised): 36 to 47 s each on 16 vCPUs (AMD EPYC), summing to 2.1 min.", "Together these used 68 vCPU-minutes."]}}